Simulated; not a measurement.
{"formula": "La8Ir3AuTe4", "space_group": "R-3m", "property": "plasma frequency and Fermi velocity", "method": {"name": "r²SCAN+rVV10", "program": "The DFT code and BoltzTraP2 26.3.1", "known_error": "In our tests on 28 metals, its plasma frequencies missed the measured ones by 13% in the median and were mostly too high, most of all in the magnets Fe and FeSn, at 1.7 and 2.6 times the measured."}, "notes": ["BoltzTraP2 interpolated the bands from 2496 irreducible k-points. The sums over the Fermi surface are at 300 K, without spin–orbit coupling. The plasma frequency is Drude's, unscreened. All electrons are taken to have one mean free path λ, which isn't calculated. Correlations that make electrons heavier are left out."], "structure": {"cell": {"a": 8.595, "c": 22.885}, "sites": [["La", "6c", 0, 0, 0.2365], ["La", "18h", 0.1597, 0.8403, 0.0958], ["Ir", "9d", 0.5, 0, 0.5], ["Au", "3b", 0, 0, 0.5], ["Te", "3a", 0, 0, 0], ["Te", "9e", 0.5, 0, 0]], "relaxed_in": "r²SCAN+rVV10", "starting_structure": "a calculated one from the Alexandria database"}, "values": {"plasma_frequency_eV": 2.63, "rms_fermi_velocity_1e5_m_per_s": 3.19, "resistivity_times_mean_free_path_1e-16_ohm_m2": 26.2, "lowest_plasma_frequency_eV": 2.59, "highest_plasma_frequency_eV": 2.65, "resistivity_times_mean_free_path_along_best_axis_1e-16_ohm_m2": 24.7, "resistivity_times_mean_free_path_along_worst_axis_1e-16_ohm_m2": 27.1}, "ground_state": {"method": "r²SCAN+rVV10", "program": "dft", "energy_above_hull_meV_per_atom": 43, "magnetic_order": "none"}, "notes_on_the_results": {"notes": ["The plasma frequency is 2.65 eV in the ab plane and 2.59 along c, with a root mean square of 2.63. On their own k-mesh, these sums have 0.79 states per eV and atom at the Fermi level.", "The resistivity times λ is 27.1 × 10⁻¹⁶ Ω m² in the ab plane and 24.7 along c, with a harmonic mean of 26.2."]}, "run_times": {"this_property": ["r²SCAN+rVV10 single point with band energies, 13 runs (16 atoms, 100 k-points): from 16 s (bands at 28 k-points) to 2.2 min (bands at 320 k-points) on 16 vCPUs, summing to 15 min.", "BoltzTraP2, band interpolation and Boltzmann transport, 6 runs (16 atoms, 7 bands): from 2 s (146 irreducible k-points) to 36 s (2,496 irreducible k-points) on 4 vCPUs (Intel Xeon), summing to 53 s.", "Together these used 4.0 vCPU-hours."]}}